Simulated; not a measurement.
{"formula": "Co2SiO4", "space_group": "Pnma", "property": "the elastic constants, and the bulk, shear and Young's moduli", "method": {"name": "small strains, starting from the crystal as relaxed in r²SCAN+U (U = 2.3 eV on Co)", "program": "our DFT code", "run_in": "r²SCAN+U", "as_run": ["Our DFT code strained the relaxed crystal, in r²SCAN+U."], "in_general": "The cell is strained slightly along each independent direction, its atoms are relaxed, and the elastic constants are read from the stresses, in the ground state's own method and magnetic order. The moduli are Hill's means for a dense polycrystal at 0 K. They say how a perfect crystal gives at first, and nothing of when it yields or breaks. Our DFT code, VASP or ABINIT gives the forces and stresses, and our own scripts fit the constants to them. Outside our DFT code they also relax the atoms, and they correct VASP's stress for its cutoff."}, "notes": ["Our DFT code strained the relaxed crystal, in r²SCAN+U."], "values": {"bulk_modulus_in_GPa": 150, "shear_modulus_in_GPa": 65, "Young's_modulus_in_GPa": 170}, "structure": {"cell": {"a": 10.268, "b": 6.014, "c": 4.798}, "sites": [["Co", "4a", 0, 0, 0], ["Co", "4c", 0.2247, 0.25, 0.4919], ["Si", "4c", 0.4057, 0.25, 0.9271], ["O", "4c", 0.0527, 0.25, 0.715], ["O", "4c", 0.4078, 0.25, 0.2655], ["O", "8d", 0.1634, 0.5334, 0.2807]], "relaxed_in": "r²SCAN+U (U = 2.3 eV on Co)", "starting_structure": "a measured one from the Crystallography Open Database"}, "notes_on_the_results": {"notes": ["Elastic constants in GPa (atoms relaxed under strains of about 1%, x along a and y in the plane of a and b): C₁₁ = 201, C₁₂ = 102, C₁₃ = 105, C₂₂ = 233, C₂₃ = 108, C₃₃ = 307, C₄₄ = 67.4, C₅₅ = 66.6, C₆₆ = 53.5.", "A polycrystal, by Hill's mean: bulk modulus 150 GPa, shear modulus 64.9 GPa, Young's modulus 170 GPa, Poisson's ratio 0.31."]}, "run_times": {"this_calculation": ["Our DFT code, r²SCAN+U relaxation in a fixed cell for the elastic constants, 7 runs (28 atoms, 72 k-points, spin-polarised): from 1.9 min (3 steps) to 21 min (9 steps) on 16 vCPUs, summing to 93 min."]}}